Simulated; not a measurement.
{"formula": "ScGeTaO6", "space_group": "P4_2nm", "property": "Pockels effect", "method": {"name": "r²SCAN perturbation theory for χ⁽²⁾, the Raman tensors, the Born charges and the vibrations at Γ, in a clamped cell at 0 K and at low optical frequency", "program": "The DFT code, with our own scripts for combining those by Veithen, Gonze and Ghosez's formula", "known_error": "In our tests on ten bulk crystals with gaps over 1.5 eV in r²SCAN, a main entry was typically 16% from the measured one and 0.6 to 1.3 times it, but three or four times off against films of AlN and GaN, and other entries were rougher."}, "notes": ["r is in Voigt's notation, with x, y and z along a, b and c. Symmetry gives the entries that aren't listed, and all change sign in the inverted crystal.", "Each largest value is over all polarisations of the light and directions of the field. The field's sense, which isn't given, is the one that makes r positive, and its parts' signs follow that.", "A field E changes the refractive index n by −n³rE/2.", "The values leave out spin–orbit coupling.", "The remaining notes are on the crystal's structure and ground state.", "The gap in r²SCAN is typically 20 to 30% too narrow, by our tests."], "structure": {"cell": {"a": 4.649, "c": 9.135}, "sites": [["Sc", "2a", 0, 0, 0], ["Ge", "2a", 0, 0, 0.3303], ["Ta", "2a", 0, 0, 0.6673], ["O", "4c", 0.1836, 0.1836, 0.4898], ["O", "4c", 0.1962, 0.1962, 0.178], ["O", "4c", 0.208, 0.208, 0.8192]], "relaxed_in": "r²SCAN", "starting_structure": "a calculated one from the Alexandria database"}, "values": {"largest_r_pm_per_V": 4.76, "largest_n3r_pm_per_V": 52.0, "largest_n3r_over_the_permittivity_along_the_field_pm_per_V": 2.51, "of_the_largest_r": {"light_polarised": "along c", "field": "along c", "electrons_part_pm_per_V": 0.77, "ions_part_pm_per_V": 3.99, "clamped_permittivity_along_the_field": 20.7, "vibrations_that_give_most": [{"frequency_cm-1": 375, "part_pm_per_V": 1.74, "kinetic_energy": "54% on Ge and 36% on O"}, {"frequency_cm-1": 354, "part_pm_per_V": 1.45, "kinetic_energy": "75% on Sc and 24% on O"}, {"frequency_cm-1": 292, "part_pm_per_V": 1.02, "kinetic_energy": "52% on Ta, 26% on Ge and 19% on O"}]}, "r_pm_per_V": {"r33": 4.76, "r13": 0.71, "r51": 0.38}, "electrons_parts_pm_per_V": {"r33": 0.77, "r13": 0.26, "r51": 0.23}, "ions_parts_pm_per_V": {"r33": 3.99, "r13": 0.45, "r51": 0.15}, "refractive_indices_for_light_polarised": {"across c": 2.109, "along c": 2.219}}, "ground_state": {"method": "r²SCAN", "program": "dft", "energy_above_hull_meV_per_atom": 57, "magnetic_order": "none"}, "notes_on_the_results": {"notes": ["The electrons' response keeps r²SCAN's own gap, which is about 2.9 eV on its k-mesh, though a mesh can miss the band edges. The cell is clamped, as above its acoustic resonances, so the part that a piezoelectric strain adds is left out.", "The product n³r is largest for about the same light and field as r.", "The ratio of n³r to the clamped permittivity along the field is largest for about the same light and field as r."]}, "run_times": {"this_property": ["r²SCAN DFPT Raman tensors and χ⁽²⁾ with their ground state (18 atoms, 75 k-points, further k-points of its own for the field's response): 73 s on 16 vCPUs (AMD EPYC).", "r²SCAN DFPT Γ-point phonons, permittivity and Born charges with their ground state (18 atoms, 64 k-points, further k-points of its own for the field's response): 32 s on 16 vCPUs (AMD EPYC).", "Together these used 28 vCPU-minutes."]}}